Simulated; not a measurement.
{"formula": "C14H12CdN6O2S2", "space_group": "P2_1/c", "property": "refractive index and optical absorption", "method": {"name": "r²SCAN+rVV10 by independent particles, moved to HSE06's gap, without excitons, local fields, phonons or spin–orbit coupling", "program": "dft", "known_error": "In our tests on 54 crystals with direct gaps over 1.2 eV, it missed the refractive index measured below the gap by 3% on average, while Abbe numbers were about a quarter too high, and absorption near the edge was often only half the measured."}, "notes": ["Local fields would lower the index and the absorption most for light polarised perpendicular to its layers. In our tests on four layered semiconductors, that index less the one within the layers was 0.2 to 0.6 too high, so a large birefringence may be half the real one, and a small one many times too small or of the wrong sign.", "The onsets share the error of HSE06's gap. In our tests on 150 semiconductors to which it gave 1 to 4 eV, HSE06 missed the measured gap by 0.3 eV on average, and was up to about 1 eV too narrow in ionic ones.", "Coordinates of k are in the reciprocal axes of the conventional cell.", "The remaining notes are on the crystal's structure and ground state.", "The gap in r²SCAN+rVV10 is typically 20 to 30% too narrow, by our tests."], "values": {"refractive_index_at_long_wavelengths": 1.83, "electronic_permittivity": 3.36, "refractive_index_at_589_nm": 1.89, "refractive_index_at_589_nm_by_polarisation": {"at 42° from c": 1.66, "along b": 1.99, "at 21° from a": 1.99}, "birefringence_at_long_wavelengths": 0.302, "birefringence_at_589_nm": 0.33, "abbe_number": 21, "onset_of_direct_absorption_at_1_per_μm_eV": 3.51, "onset_above_band_gap_eV": 0.1, "onset_of_direct_absorption_at_10_per_μm_eV": 4.9, "direct_absorption_at_589_nm_per_μm": 0, "efficiency_of_an_ideal_solar_cell_0.5_μm_thick_by_direct_absorption_percent": 1.2}, "structure": {"cell": {"a": 11.541, "b": 9.365, "c": 8.068, "beta": 110.66}, "sites": [["Cd", "2a", 0, 0, 0], ["C", "4e", 0.0751, 0.1659, 0.4021], ["C", "4e", 0.2159, 0.0382, 0.8388], ["C", "4e", 0.2272, 0.6822, 0.4701], ["C", "4e", 0.322, 0.0128, 0.8005], ["C", "4e", 0.3331, 0.7164, 0.4356], ["C", "4e", 0.3834, 0.6165, 0.3523], ["C", "4e", 0.5001, 0.6559, 0.3216], ["O", "4e", 0.4522, 0.2258, 0.6297], ["N", "4e", 0.0214, 0.2425, 0.9436], ["N", "4e", 0.1706, 0.5558, 0.4246], ["N", "4e", 0.4517, 0.0607, 0.2595], ["H", "4e", 0.1654, 0.1372, 0.7993], ["H", "4e", 0.1845, 0.7431, 0.0338], ["H", "4e", 0.3537, 0.095, 0.7322], ["H", "4e", 0.3772, 0.6808, 0.9735], ["H", "4e", 0.3755, 0.09, 0.2859], ["H", "4e", 0.4875, -0.0383, 0.2976], ["S", "4e", 0.151, 0.0382, 0.3467]], "relaxed_in": "r²SCAN+rVV10", "starting_structure": "a measured one from the Crystallography Open Database"}, "ground_state": {"method": "r²SCAN+rVV10", "program": "dft", "energy_above_hull_meV_per_atom": 202, "magnetic_order": "none"}, "notes_on_the_results": {"notes": ["Every transition is moved up by 0.84 eV, which makes the least direct gap 3.51 eV, as in HSE06. The band gap in HSE06 is 3.41 eV, and without phonons nothing is absorbed between the two.", "The transition across r²SCAN+rVV10's least direct gap, at the zone-boundary point k = (0.5, 0, 0), is weak: its Kane energy 2|p|²/m is 0.02 eV, as a mean over polarisations. The first transition at that point whose mean Kane energy is 1 eV or more lies 1.71 eV higher.", "Some polarisation reaches 1 per μm at 3.51 eV, and at 3.65 eV all of them do, a spread of 0.14 eV. The first polarisation lies at 35° from c and the last at 31° from a, 73° apart.", "Up to 11 eV, the mean ε₂, smoothed by 0.1 eV, has 5 peaks, of which the lowest in energy and the most prominent are 0.48 at 3.7 eV, 3.1 at 5.2 eV, 5.9 at 6.4 eV and 3.1 at 7.9 eV.", "The remaining notes are on the crystal's structure and ground state.", "Its volume ends 7% smaller than in the measured structure from which it began. The calculation leaves out thermal and zero-point expansion."]}, "run_times": {"this_property": ["HSE06 single point with band energies (74 atoms, 12 k-points, bands at 8 k-points): 48 s on 32 vCPUs (AMD EPYC).", "r²SCAN+rVV10 single point with independent-particle optics (74 atoms, 24 k-points, 331 bands, k·p interpolation between the k-points): 55 s on 16 vCPUs (AMD EPYC).", "r²SCAN+rVV10 single point with independent-particle optics (74 atoms, 24 k-points, 1 k-point for the optics, 107 empty bands): 42 s on 16 vCPUs (AMD EPYC).", "Together these used 51 vCPU-minutes."]}}